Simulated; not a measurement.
{"formula": "TaS2", "space_group": "P6_3/mmc", "property": "altermagnetism and spin splitting", "method": {"name": "r²SCAN+rVV10", "program": "dft", "known_error": "Its classing of a given order agreed with a second analysis for all 137 antiferromagnets in our tests, so it is as sure as the calculated order and structure."}, "notes": ["These values belong to the calculated collinear order, which may well not be the real one, and another order would have others.", "In the calculated order, spins are parallel out to 3.32 Å, and opposed in all of the Ta–Ta pairs at 5.76 Å and in 2/3 at 6.65 Å. The real crystal's pattern can be another.", "The values leave out spin–orbit coupling.", "The remaining notes are on the crystal's structure and ground state.", "The ground state's two gaps alone don't show whether spin–orbit coupling has inverted the bands.", "The magnetic orders were compared without spin–orbit coupling, which is strong on Ta, and can change which is lowest.", "r²SCAN+rVV10 can choose the wrong magnetic order, or give one to a crystal that really has none."], "caution": "The crystal's structure or ground state is in some doubt; see the notes after the results.", "values": {"is_altermagnet": false, "largest_spin_moment_within_a_sphere_μB": 0.32}, "structure": {"cell": {"a": 3.324, "c": 12.227}, "sites": [["Ta", "2b", 0, 0, 0.25], ["S", "4f", "1/3", "2/3", 0.1226]], "relaxed_in": "r²SCAN+rVV10", "starting_structure": "a measured one from the Crystallography Open Database"}, "ground_state": {"method": "r²SCAN+rVV10", "program": "dft", "energy_above_hull_meV_per_atom": 0, "magnetic_order": "antiferromagnetic"}, "notes_on_the_results": {"notes": ["It isn't an altermagnet, since a translation takes one spin's atoms to the other's, which makes the two spins' bands the same at every k-point. None of the orders that were searched is one.", "The remaining notes are on the crystal's structure and ground state.", "In its magnetic order, a distortion shifts atoms by up to 0.01 Å, which is averaged out in the structure that is given.", "Calculated moments can open a gap as narrow as this crystal's in one that is really a metal, as r²SCAN's do in TaSe₂, though a real gap may also be wider."]}}